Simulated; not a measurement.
{"film": "amorphous SiOCN with 11% H", "gas": "CO", "method": "Plane-wave PAW DFT in VASP 6.6.1, at Γ, in fixed periodic cells with one neutral molecule or atom of the gas. The learned potential PET-MAD-S 1.6, with D3, proposed the sites and paths, and chose the optimiser's steps. Any structure here was then relaxed on r²SCAN+rVV10's own forces, with a cutoff of 400 eV and VASP's standard PAW datasets for most non-metals. Those settings also gave the vibrations, and leave multiple bonds such as N₂'s about 1% too long. Energies are single points at those structures, with more accurate datasets and a cutoff of 600 eV, in r²SCAN+rVV10, rev-vdW-DF2, PBE0-D3(BJ) and r²SCAN. The last lacks long-range dispersion, and any of them may prefer another site or path than the first's. Spin is assumed to be absent. Energies have no zero-point or thermal term, unless they say so.", "cells": "The film is modelled by 5 periodic cells, with no surface, which were chosen from 12 for a low energy and a wide gap. Each was built from chosen groups, with no dangling bond, by Wooten, Winer and Weaire's bond switching on our own rough springs, at a chosen 2.25 g/cm³, so its chemistry is assumed, and a deposited film has more defects. The learned potential PET-MAD-S 1.6 then relaxed each, with or without a brief anneal, and kept whichever of 40 or more local disturbances lowered it, and r²SCAN+rVV10 relaxed it to zero stress. This case tried 5 of them, with their atoms relaxed again in VASP.", "check_against_measurements": "This case has no verdict of its own. r²SCAN+rVV10's medians, with zero-point energy, were compared with measurements by marks that were set beforehand. For He, Ne, H₂, O₂, Ar and N₂ in plain, melt-quenched amorphous SiO₂ they're 0.07 eV from silica glass's heats of solution on average, and five bind too strongly. That passes the mark of 0.1 eV, but is 64% of their mean size, so it shows little more than that they're small. SiO₂ of ordinary density that was built by bond switching does the same.", "known_errors": "These are in r²SCAN+rVV10, with percentages of the values' mean size. A case's cells scatter by 0.12 eV (33%) on average, as a standard deviation, so a median of five is itself rough. In cells of 22 films, nearly all of light elements, eight k-points, relaxing at the final settings, or single points in a second code (our DFT code) each moved the value by at most 0.006 eV (under 2%) on average, as did eight copies of the cell with one molecule, in the learned potential. A harder search from another seed found a site more than 0.05 eV lower in 1 of 30 cells, by 0.38 eV (57% of that one).", "film_alone": {"atoms_in_a_cell": {"Si": 40, "O": 40, "N": 18, "C": 10, "H": 14}, "density_g_per_cm3": 2.34, "median_gap_at_Γ_eV": {"r²SCAN+rVV10": 4.68, "rev-vdW-DF2": 4.05, "PBE0-D3(BJ)": 6.46, "r²SCAN": 4.78}}, "definitions": "A cell's energy of solution is that of moving one molecule or atom from the vacuum to the lowest site found in that cell, and is negative where it binds. The gas has to stay whole, with no new covalent bond, though it may bind to a metal's ion, and H₂O, NH₃, HF and H₂ to any cation. The potential relaxed it from dozens of starts in each cell, and r²SCAN+rVV10 from the lowest few of those. A real film also has rare sites that cells so small lack, which could hold the first of a gas more tightly. The gas's vibrations are harmonic, with the film held. One whose force constant is negative or under 0.05 eV/Å² is listed as soft, and is raised to that wherever it's used. The film's strain energy is that of its atoms as they stand, with the gas taken away, minus the relaxed film's. Two of the film's atoms count as bonded up to 0.33 Å beyond their covalent radii's sum, but not a metal to a metal, Si or Ge, nor two cations that only share an edge. A bond is listed as broken or made only if their distance also changes by more than 0.5 Å.", "cells_with_a_value": 5, "doubts": ["Some of these results are doubtful; see the notes after them."], "free_gas_in_r²SCAN+rVV10": {"bonds_Å": [1.135], "wavenumbers_per_cm": [2190]}, "median_energy_of_solution_eV": {"r²SCAN+rVV10": -0.36, "rev-vdW-DF2": -0.34, "PBE0-D3(BJ)": -0.38, "r²SCAN": -0.14}, "methods_with_dispersion_agree": {"on_the_sign": true, "spread_eV": 0.04, "as_a_percent_of_r²SCAN+rVV10's": 11}, "r²SCAN+rVV10's_median_with_the_gas's_zero-point_energy_eV": -0.33, "by_cell": {"cell 1": {"energy_above_the_free_gas_eV": {"r²SCAN+rVV10": -0.32, "rev-vdW-DF2": -0.29, "PBE0-D3(BJ)": -0.32, "r²SCAN": -0.06}, "r²SCAN+rVV10": {"zero-point_energy_above_the_free_gas's_eV": 0.03, "gas's_wavenumbers_per_cm": [70, 70, 90, 120, 130, 2200], "gas's_bonds_Å": [1.134], "nearest_contacts_Å": "C···H 2.60, C···H 2.83, C···O 2.97, O···O 3.03, O···O 3.03, O···O 3.05", "gas's_Bader_charge": -0.01, "from_its_centre_to_the_untouched_film's_nearest_atom_Å": 3.09, "film's_largest_move_Å": "H 0.16", "film's_strain_energy_eV": 0.01, "film's_bonds_changed": "none", "gas's_atoms_from_its_centre_Å": "O 0.24 -0.37 -0.20; C -0.32 0.50 0.26", "film's_atoms_within_4_Å_of_that_centre": "O 1.40 2.58 -0.96; O 3.05 0.76 -0.01; O -1.95 -2.35 -0.89; O -1.06 -2.64 1.49; H -2.99 1.11 -0.45; H -0.86 2.80 1.34; O -0.27 -1.23 -3.09; O -2.53 -0.29 -2.22; O 2.75 -1.93 0.59; Si -1.43 -0.12 -3.42; N 1.29 -2.00 2.90; Si 2.98 2.29 -0.57; Si -0.40 -2.42 2.92; Si 3.79 -0.67 0.34; Si -1.80 -3.43 0.28; N -0.66 1.39 -3.68"}}, "cell 2": {"energy_above_the_free_gas_eV": {"r²SCAN+rVV10": -0.35, "rev-vdW-DF2": -0.34, "PBE0-D3(BJ)": -0.38, "r²SCAN": -0.12}, "r²SCAN+rVV10": {"zero-point_energy_above_the_free_gas's_eV": 0.02, "gas's_wavenumbers_per_cm": [50, 60, 60, 90, 110, 2190], "gas's_bonds_Å": [1.136], "nearest_contacts_Å": "O···H 2.67, C···H 2.77, C···H 2.79, C···O 3.22, O···O 3.24, C···N 3.37", "gas's_Bader_charge": -0.01, "from_its_centre_to_the_untouched_film's_nearest_atom_Å": 3.03, "film's_largest_move_Å": "H 0.06", "film's_strain_energy_eV": 0.0, "film's_bonds_changed": "none", "gas's_atoms_from_its_centre_Å": "O 0.06 0.48 0.07; C -0.07 -0.64 -0.09", "film's_atoms_within_4_Å_of_that_centre": "H -1.71 -0.91 -2.34; H 1.55 2.69 -0.06; H 1.48 -2.68 -1.14; O 3.06 -1.29 0.27; O -3.07 1.30 -0.27; N -0.04 -0.78 3.27; O 1.61 1.59 3.01; Si 1.46 0.07 3.54; O 3.48 1.14 1.22; C 1.74 3.36 0.79; O -0.85 3.18 2.03; O 2.64 -0.79 2.80; Si 3.59 -0.44 1.53"}}, "cell 3": {"energy_above_the_free_gas_eV": {"r²SCAN+rVV10": -0.38, "rev-vdW-DF2": -0.38, "PBE0-D3(BJ)": -0.4, "r²SCAN": -0.15}, "r²SCAN+rVV10": {"zero-point_energy_above_the_free_gas's_eV": 0.02, "gas's_wavenumbers_per_cm": [40, 40, 60, 100, 120, 2180], "gas's_bonds_Å": [1.137], "nearest_contacts_Å": "O···H 2.95, O···H 3.14, C···O 3.21, C···O 3.22, C···O 3.34, C···H 3.39", "gas's_Bader_charge": 0.0, "from_its_centre_to_the_untouched_film's_nearest_atom_Å": 3.15, "film's_largest_move_Å": "H 0.02", "film's_strain_energy_eV": 0.0, "film's_bonds_changed": "none", "gas's_atoms_from_its_centre_Å": "O 0.15 0.45 0.13; C -0.20 -0.59 -0.17", "film's_atoms_within_4_Å_of_that_centre": "H -0.50 0.89 2.98; O -3.21 0.48 0.11; O 0.06 0.17 -3.29; O 2.11 -2.63 1.12; O 0.35 -2.01 2.93; H -0.06 3.55 0.60; O 3.10 -1.54 -1.05; O 3.65 0.59 0.31; O 0.19 2.80 -2.53; H -3.01 -2.09 0.98; N -0.62 0.43 3.87; H -2.99 -2.48 -0.72"}}, "cell 4": {"energy_above_the_free_gas_eV": {"r²SCAN+rVV10": -0.36, "rev-vdW-DF2": -0.34, "PBE0-D3(BJ)": -0.38, "r²SCAN": -0.14}, "r²SCAN+rVV10": {"zero-point_energy_above_the_free_gas's_eV": 0.03, "gas's_wavenumbers_per_cm": [50, 70, 90, 100, 160, 2170], "gas's_bonds_Å": [1.138], "nearest_contacts_Å": "O···H 2.47, C···H 2.64, C···O 3.12, C···O 3.12, O···O 3.23, C···N 3.24", "gas's_Bader_charge": -0.01, "from_its_centre_to_the_untouched_film's_nearest_atom_Å": 2.73, "film's_largest_move_Å": "H 0.09", "film's_strain_energy_eV": 0.0, "film's_bonds_changed": "none", "gas's_atoms_from_its_centre_Å": "O -0.07 0.40 0.27; C 0.09 -0.53 -0.37", "film's_atoms_within_4_Å_of_that_centre": "H 1.53 2.26 0.10; O 1.78 -1.76 1.95; O -1.15 -1.77 2.41; H -0.63 -2.38 -2.10; O -2.62 -2.03 -0.12; N 3.29 -0.50 0.13; N 2.54 2.43 0.15; H -3.36 1.26 0.38; Si 3.43 1.12 0.90; O 2.78 0.83 2.36; H -3.21 1.43 -1.38; Si 3.12 -1.96 1.11; C -3.74 0.90 -0.58; H -1.92 0.39 -3.36; Si -3.78 -0.95 -0.60; Si -0.91 -0.82 3.75; O 0.24 -3.80 1.13; N -1.52 -2.82 -2.34"}}, "cell 5": {"energy_above_the_free_gas_eV": {"r²SCAN+rVV10": -0.37, "rev-vdW-DF2": -0.37, "PBE0-D3(BJ)": -0.4, "r²SCAN": -0.15}, "r²SCAN+rVV10": {"zero-point_energy_above_the_free_gas's_eV": 0.03, "gas's_wavenumbers_per_cm": ["soft", 60, 80, 100, 120, 2200], "gas's_bonds_Å": [1.134], "nearest_contacts_Å": "C···H 2.34, O···O 3.23, O···O 3.28, C···N 3.32, O···N 3.35, C···O 3.40", "gas's_Bader_charge": 0.0, "from_its_centre_to_the_untouched_film's_nearest_atom_Å": 3.05, "film's_largest_move_Å": "H 0.42", "film's_strain_energy_eV": 0.01, "film's_bonds_changed": "none", "gas's_atoms_from_its_centre_Å": "O 0.18 -0.40 -0.21; C -0.24 0.53 0.28", "film's_atoms_within_4_Å_of_that_centre": "H -0.99 2.57 1.15; O 2.55 1.45 -1.53; N 3.45 0.29 0.76; O 0.69 -3.58 -0.52; O 1.91 1.93 2.52; N 2.85 -2.37 0.24; N -1.52 -3.42 0.80; Si 3.77 0.60 -0.89; N -1.37 3.24 1.82"}}}, "notes_on_the_results": {"doubts": ["The gas broke up or bonded to the film in 62 of the learned potential's 846 relaxations to a site. Those runs are left out. Many starts force it into tight places, so that share isn't a likelihood. Such a reaction could hold it more tightly, or carry it through in another form."]}, "run_times": ["r²SCAN+rVV10 relaxation and vibrations of the free gas, in VASP (2 atoms): 667 s on 16 vCPUs (AMD EPYC).", "single points in r²SCAN+rVV10, then rev-vdW-DF2, then r²SCAN, then PBE0-D3(BJ), in VASP, 16 runs (2 to 124 atoms): 187 to 2,010 s each on 16 vCPUs (AMD EPYC, Intel Xeon).", "r²SCAN+rVV10 relaxation of the film alone, in VASP, 7 runs (122 atoms): 182 to 771 s each on 16 vCPUs (AMD EPYC, Intel Xeon).", "the search for sites and paths with the learned potential PET-MAD-S 1.6, 5 runs (124 atoms): 3,085 to 6,723 s each on 16 vCPUs (AMD EPYC).", "r²SCAN+rVV10 relaxation of the gas at a site, in VASP, 18 runs (124 atoms): 228 to 762 s each on 16 vCPUs (AMD EPYC).", "r²SCAN+rVV10 search for the saddle at a top, in VASP, 19 runs (124 atoms): 316 to 1,533 s each on 16 vCPUs (AMD EPYC, Intel Xeon).", "r²SCAN+rVV10 relaxations from both sides of the highest top, in VASP, 5 runs (124 atoms): 1,376 to 2,811 s each on 16 vCPUs (AMD EPYC, Intel Xeon).", "single points in r²SCAN+rVV10, in VASP, 10 runs (122 atoms): 221 to 413 s each on 16 vCPUs (AMD EPYC, Intel Xeon).", "r²SCAN+rVV10 vibrations of the gas in the held film, in VASP, 10 runs (124 atoms): 718 to 1,058 s each on 16 vCPUs (AMD EPYC, Intel Xeon)."]}